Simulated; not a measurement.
{"formula": "Cs2CeTa2O7", "space_group": "C2/m", "property": "relaxed structure and formation energy", "method": {"name": "r²SCAN+U (U = 1 eV on Ce)", "program": "dft", "known_error": "On oxides and halides of Ce and uranium in our tests, it missed measured formation enthalpies by 0.04 eV per atom on average."}, "notes": ["A learned potential took the relaxation's first steps, and DFT finished it. No distortion of lower symmetry was looked for, except any that an order of spins or orbitals brings, so the crystal may be unstable against one.", "The values with spin–orbit coupling rest on a further run, with no atom moved and the spins started along c. All the others leave it out.", "The hull is built from a list of measured and predicted phases of these elements, in the same method. Most of those were relaxed by a learned potential and then loosely by DFT, which in a few left the potential's cell as it was.", "The energies of the metals with a U, and of O₂, F₂ and Cl₂, each have a shift that is fitted to measured formation enthalpies.", "The states at the Fermi level are averaged over about 0.1 eV.", "A label such as O1 counts that element's sites, in the structure's order.", "The formation energy is relative to bcc Cs, Ce's fitted energy, bcc Ta and O₂'s fitted energy.", "Our list of phases has no other structure of this formula, so none was compared.", "The electrons with a U may settle in several states, and this is the lowest that a search found in this cell. The moment on Ce is the spin alone, without the orbital moment, which opposes the spin and is usually larger.", "The formation energy isn't corrected for spin–orbit coupling.", "r²SCAN+U can choose the wrong magnetic order, or give one to a crystal that really has none."], "caution": "Some of these results are doubtful; see the notes after them.", "values": {"formation_energy_eV_per_atom": -3.035, "energy_above_hull_meV_per_atom": 39, "band_gap_eV": 0.0, "states_at_fermi_level_per_eV_per_atom": 0.33, "unenhanced_sommerfeld_coefficient_mJ_per_K2_per_mol_of_atoms": 0.77, "density_g_per_cm3": 7.48, "volume_Å3_per_atom": 16.27, "magnetic_order": "ferromagnetic", "kind_of_order_is_decided_in_this_method": false, "net_moment_μB_per_formula_unit": 1.17, "band_gap_with_spin_orbit_eV": 0.0, "states_at_fermi_level_with_spin_orbit_per_eV_per_atom": 0.32, "dimensions_of_bonding": 3, "is_polar": false, "nearest_neighbours_Å": {"Ta–O": 1.85, "Ce–O": 2.56, "Cs–O": 2.88}, "neighbours": {"Cs": "8 O at 2.88 to 3.51 Å [1 more O at 3.65 Å]", "Ce": "12 O at 2.56 to 3.15 Å [CeO₁₂ cuboctahedron]", "Ta": "6 O at 1.85 to 2.09 Å [TaO₆ octahedron, uneven bonds, angles 81 to 99°]", "O1 and O3": "2 Ta at 2.02 to 2.04 Å (167 to 178° apart), 2 Ce at 2.72 to 2.82 Å and 2 Cs at 3.21 to 3.38 Å", "O2 and O4": "2 Ta at 2.05 to 2.06 Å (154 to 161° apart) and 2 Ce at 2.63 to 2.67 Å", "O5": "2 Ta at 2.09 Å (164° apart) and 4 Ce (2 at 2.56 to 2.67 and 2 at 3.05 to 3.15 Å)", "O6": "1 Ta at 1.85 Å and 5 Cs (4 at 2.88 to 2.98 and 1 at 3.50 Å)"}, "shortest_distances_of_other_pairs_Å": {"Ce–Ta": 3.49, "Cs–Ta": 3.75, "Cs–Cs": 3.88, "Ce–Ce": 3.92}, "lowest_mixture_of_other_formulas": [{"formula": "Cs8Ta6O19", "space_group": "I4/m", "share_of_atoms": 0.66, "formation_energy_eV_per_atom": -2.856, "structure_is_from": "the Materials Project"}, {"formula": "Ce3TaO7", "space_group": "Cmcm", "share_of_atoms": 0.306, "formation_energy_eV_per_atom": -3.746, "structure_is_from": "the Materials Project"}, {"formula": "Cs3TaO4", "space_group": "Pnma", "share_of_atoms": 0.018, "formation_energy_eV_per_atom": -2.506, "structure_is_from": "Alexandria"}, {"formula": "Ta", "space_group": "P-42_1m", "share_of_atoms": 0.017, "formation_energy_eV_per_atom": -0.01, "lies_below_the_elements_reference": true, "structure_is_from": "the Materials Project"}], "energy_above_that_mixture_meV_per_atom": 39}, "structure": {"cell": {"a": 5.704, "b": 24.012, "c": 5.703, "beta": 90.32}, "sites": [["Cs", "8j", 0.2352, 0.1911, 0.2558], ["Ce", "4i", 0.2404, 0, 0.2564], ["Ta", "8j", 0.2487, 0.4138, 0.2495], ["O", "4g", 0, 0.0769, 0], ["O", "4g", 0, 0.4333, 0], ["O", "4h", 0, 0.0847, 0.5], ["O", "4h", 0, 0.4278, 0.5], ["O", "4i", 0.2078, 0, 0.7226], ["O", "8j", 0.2262, 0.3369, 0.2376]], "relaxed_in": "r²SCAN+U (U = 1 eV on Ce)", "before_relaxation": {"source": "a calculated one from the Alexandria database", "space_group": "I4/mmm", "cell": {"a": 4.064, "c": 24.516}, "sites": [["Cs", "4e", 0, 0, 0.1887], ["Ce", "2a", 0, 0, 0], ["Ta", "4e", 0, 0, 0.4155], ["O", "2b", 0, 0, 0.5], ["O", "4e", 0, 0, 0.3388], ["O", "8g", 0, 0.5, 0.0734]]}}, "notes_on_the_results": {"notes": ["The crystal's relaxation began in space group I4/mmm with 12 atoms in the primitive cell, and didn't keep that symmetry.", "Through its 12 O, Ce shares faces with 4 Ce and 8 Ta, and corners with 4 Ce. Through its 6 O, Ta shares faces with 4 Ce, and corners with 5 Ta (Ta–O–Ta 154 to 178°). That count leaves out Cs.", "The strongest bonds, judged by their lengths, form a three-dimensional network, which would be layers without the Cs–O bonds of 3.50 Å or more.", "The magnetic order is undecided, since the lowest states are too close to rank with confidence.", "Occupations of the f shells' natural orbitals, out of 1 for each spin, with U = 1 eV on Ce: Ce, majority 0.98, 0.20, 0.02 × 3, 0.01 × 2 and minority 0.02 × 2, 0.01 × 5.", "The crystal comes out as a metal with its U, which suits insulators: a U favours moments, and an order of charges or orbitals that would open a gap can be missed."]}, "run_times": {"relaxation_and_ground_state": ["The learned potential PET-MAD, first guess at the structure, which DFT may not use (12 atoms): 21 s on 4 vCPUs (AMD EPYC).", "r²SCAN+U single point, 7 runs (12 atoms): from 26 s (96 k-points, light settings) to 63 s (128 k-points, spin-polarised, light settings) on 4 vCPUs (Intel Xeon), summing to 5.3 min.", "r²SCAN+U single point, 13 runs (spin-polarised): from 18 s (12 atoms, 288 k-points, light settings) to 6.6 min (48 atoms, 10 k-points, light settings) on 16 vCPUs, summing to 24 min.", "r²SCAN+U single point, 2 runs (48 atoms, spin-polarised): 30 min (135 k-points) and 41 min (144 k-points) on 32 vCPUs (Intel Xeon).", "r²SCAN+U search for the lowest filling of the orbitals (12 atoms, 25 k-points, spin-polarised, light settings): 2.7 min on 4 vCPUs (Intel Xeon).", "r²SCAN+U search for the lowest filling of the orbitals (48 atoms, 6 k-points, spin-polarised, light settings): 3.8 min on 16 vCPUs (Intel Xeon).", "r²SCAN+U relaxation, 8 runs (spin-polarised): from 93 s (12 atoms, 243 k-points, 6 steps) to 1.9 h (48 atoms, 144 k-points, 8 steps) on 16 vCPUs, summing to 3.4 h.", "r²SCAN+U relaxation (48 atoms, 135 k-points, spin-polarised, 17 steps): 4.7 h on 32 vCPUs (Intel Xeon).", "r²SCAN+U single point with band energies (24 atoms, 280 k-points, bands at 164 k-points, spin-polarised): 4.8 min on 16 vCPUs (Intel Xeon).", "r²SCAN+U single point with density of states (24 atoms, 60 k-points, 480-point k-mesh for the density of states, spin-polarised): 3.5 min on 16 vCPUs (Intel Xeon).", "r²SCAN+U+SOC single point with density of states (24 atoms, 60 k-points, 480-point k-mesh for the density of states): 14 min on 32 vCPUs (Intel Xeon).", "Together these used 262 vCPU-hours."]}}